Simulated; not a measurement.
{"formula": "Sc3TiO6", "space_group": "P-1", "property": "refractive index and optical absorption", "method": {"name": "r²SCAN+U by independent particles, moved to HSE06's gap, without excitons, local fields, phonons or spin–orbit coupling", "program": "dft", "known_error": "We have no test on magnets, and in our tests on 54 other crystals with direct gaps over 1.2 eV, it missed the refractive index measured below the gap by 3% on average."}, "notes": ["In a magnet one shift for all transitions is crude, and those within an ion's own shell, which colour many such crystals, are missing.", "HSE06 can hold up moments and open a false gap in a compound that is really a metal, as many with one d electron or a mixed valence are.", "The onsets share the error of HSE06's gap. In our tests on seven magnetic oxides of Ti or V, HSE06's gap was 0.9 to 2.2 eV wider than the measured one.", "Coordinates of k are in the reciprocal axes of the conventional cell.", "The remaining notes are on the crystal's structure and ground state.", "The crystal's structure is within 0.1 Å of space group R-3.", "r²SCAN+U can choose the wrong magnetic order, or give one to a crystal that really has none.", "A U can give moments to a compound with one d electron that really has none, as it does the metal SrVO₃, and VO₂, whose ions really pair.", "With a U, an order of the d orbitals can distort a crystal far more than it really does."], "caution": "The crystal's structure or ground state is in some doubt; see the notes after the results.", "values": {"refractive_index_at_long_wavelengths": 2.06, "electronic_permittivity": 4.23, "refractive_index_at_589_nm": 2.13, "refractive_index_at_589_nm_by_polarisation": {"at 17° from c": 2.11, "at 3° from a": 2.12, "at 19° from b": 2.16}, "birefringence_at_long_wavelengths": 0.021, "birefringence_at_589_nm": 0.046, "abbe_number": null, "onset_of_direct_absorption_at_1_per_μm_eV": 2.46, "onset_above_band_gap_eV": 0.17, "onset_of_direct_absorption_at_10_per_μm_eV": 5.94, "direct_absorption_at_589_nm_per_μm": 0, "efficiency_of_an_ideal_solar_cell_0.5_μm_thick_by_direct_absorption_percent": 11.4}, "structure": {"cell": {"a": 6.137, "b": 6.177, "c": 6.183, "alpha": 92.14, "beta": 92.21, "gamma": 91.6}, "sites": [["Sc", "2i", 0.0604, 0.5714, 0.7547], ["Sc", "2i", 0.2471, 0.9408, 0.4324], ["Sc", "2i", 0.4313, 0.2492, 0.9384], ["Ti", "1a", 0, 0, 0], ["Ti", "1h", 0.5, 0.5, 0.5], ["O", "2i", 0.0347, 0.9005, 0.684], ["O", "2i", 0.0985, 0.3133, 0.9634], ["O", "2i", 0.1914, 0.5869, 0.4256], ["O", "2i", 0.3105, 0.9667, 0.0961], ["O", "2i", 0.4081, 0.5748, 0.8143], ["O", "2i", 0.4253, 0.1859, 0.5923]], "relaxed_in": "r²SCAN+U (U = 1.4 eV on Ti)", "starting_structure": "a calculated one from the Alexandria database"}, "ground_state": {"method": "r²SCAN+U", "program": "dft", "energy_above_hull_meV_per_atom": 4, "magnetic_order": "ferromagnetic", "kind_of_order_is_decided_in_this_method": false}, "notes_on_the_results": {"notes": ["Every transition is moved up by 0.95 eV, which makes the least direct gap 2.38 eV, as in HSE06. The band gap in HSE06 is 2.29 eV, and without phonons nothing is absorbed between the two.", "The transition across r²SCAN+U's least direct gap, at the zone-boundary point k = (0, 0, 0.5), is forbidden or nearly so: its Kane energy 2|p|²/m is under 0.01 eV. No transition at that point up to 3.0 eV higher has a mean Kane energy of 1 eV.", "Some polarisation reaches 1 per μm at 2.39 eV, and at 2.90 eV all of them do, a spread of 0.51 eV.", "Up to 9 eV, the mean ε₂, smoothed, has peaks of 0.67 at 3.8 eV and 6.4 at 7.6 eV.", "The mean index rises by 0.0706 from 656 to 486 nm, for an Abbe number of 16.0, which doesn't count, since the crystal absorbs at or near those wavelengths.", "Sunlight (AM1.5G) offers 9.1 mA/cm² above the band gap of 2.29 eV, of which a film 500 nm thick on a mirror, with no reflection at its front, absorbs 6.2. With only the radiative loss of a perfect absorber with that gap, a film's efficiency would be 11.4%.", "The remaining notes are on the crystal's structure and ground state.", "The crystal's relaxation began in space group R-3 with 20 atoms in the primitive cell, and didn't keep that symmetry.", "The magnetic order is undecided, since the lowest states are too close to rank with confidence.", "The gap depends on the order: in r²SCAN+U and on the same k-points, another state, with opposed spins and no net moment, has a gap that is 0.16 eV wider."]}, "run_times": {"this_property": ["HSE06 single point with band energies (20 atoms, 36 k-points, bands at 2 k-points, spin-polarised): 3.7 min on 16 vCPUs (AMD EPYC).", "r²SCAN+U single point with independent-particle optics, 2 runs (20 atoms, 180 k-points, spin-polarised): 2.5 min (1 k-point for the optics, 66 empty bands) and 9.0 min (94 empty bands) on 16 vCPUs.", "Together these used 4.1 vCPU-hours."]}}